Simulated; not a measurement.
{"formula": "AgIn5", "space_group": "Cmmm", "property": "orbital make-up of the electronic states", "method": {"name": "r²SCAN, with Löwdin's projections of the states", "program": "our DFT code", "known_error": "In our tests on 61 crystals, our DFT code and VASP agreed within 0.05 eV on a centre and 1 point on a share nine times in ten, but another choice of orbitals often changes a share by 10 to 60% of itself, and typically moves a centre by 0.1 eV, or by 0.3 for an early metal's d and 0.7 for a metal's p."}, "notes": ["Our DFT code projects the states on free atoms' orbitals, made orthogonal by Löwdin's method, and our own script averages over energy, so counts and shares are approximate.", "A shell's centre is the mean energy of the middle 80% of its filled states, over all its element's atoms, and its marks are the means around their 10% and 90% points. Its count includes its share of the bonds, so a formally empty shell has one too.", "Energies are from the Fermi level, and states are counted down to −12 eV, or −17 for In 5s and In 5p. A shell may have gaps between its marks, so its centre is a mean and needn't be a level. Weight in a distant band can pull a mark far out, and the centre too.", "Densities of states are of both spins, and are converged to about 5%, except beside narrow peaks and in dips. Those at the Fermi level are averaged over about 0.1 eV, so beside a steep edge they take in its tail.", "The rest of the states lies in shells that aren't named, such as most elements' outer s, or in no orbital, as between the atoms. Most metals' empty p shells aren't projected on, so their neighbours' counts and shares take in part of that weight.", "These states are calculated without spin–orbit coupling, which would split In 5p."], "caution": "The crystal's structure or ground state is in some doubt; see the notes after the results.", "values": {"filled_shells": {"Ag 4d": {"electrons_per_atom": 9.8, "centre_eV": -4.9, "lower_mark_eV": -5.5, "upper_mark_eV": -3.9}, "In 5s": {"electrons_per_atom": 1.3, "centre_eV": -4.68, "lower_mark_eV": -8.6, "upper_mark_eV": -0.9}, "In 5p": {"electrons_per_atom": 1.8, "centre_eV": -3.66, "lower_mark_eV": -7.8, "upper_mark_eV": -0.5}}, "states_at_the_fermi_level_per_eV_per_atom": 0.41, "mean_states_per_eV_per_atom_in_ranges_from_the_fermi_level": {"−1.5 to 0 eV": 0.4, "−0.3 to 0 eV": 0.43, "0 to 0.3 eV": 0.41, "0 to 1.5 eV": 0.4}, "shares_at_the_fermi_level_percent": {"In 5p": 63, "In 5s": 28, "Ag 4d": 2, "the rest": 8}, "states_at_the_fermi_level_per_eV_per_atom_of_its_element": {"Ag 4d": 0.047, "In 5s": 0.14, "In 5p": 0.31}}, "structure": {"cell": {"a": 4.609, "b": 13.727, "c": 4.595}, "sites": [["Ag", "2a", 0, 0, 0], ["In", "2c", 0.5, 0, 0.5], ["In", "4i", 0, 0.3398, 0], ["In", "4j", 0, 0.161, 0.5]], "relaxed_in": "r²SCAN", "starting_structure": "a calculated one from the Alexandria database"}, "ground_state": {"method": "r²SCAN", "program": "our DFT code", "energy_above_hull_meV_per_atom": 71, "magnetic_order": "none"}, "notes_on_the_results": {"notes": ["Within 1.5 eV of the Fermi level the density of states, per eV and atom and averaged over about 0.1 eV, is highest (0.47) at −0.50 eV. Within 1.5 eV of the Fermi level it is lowest (0.32) at −1.05 eV.", "The remaining notes are on the crystal's structure and ground state.", "Another structure of this formula, one from Alexandria in space group P4/mmm, lies 23 meV per atom below the crystal."]}, "run_times": {"this_property": ["Our DFT code, r²SCAN single point with density of states (6 atoms, 8×8×8 k-mesh, 3,150-point k-mesh for the density of states): 27 s on 16 vCPUs (Intel Xeon)."]}}